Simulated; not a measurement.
{"formula": "Ca3Ta2O8", "space_group": "I4_1/a", "property": "dielectric response", "method": {"name": "r²SCAN perturbation theory, at 0 K", "program": "dft", "known_error": "In our tests against measurements, in r²SCAN, electronic permittivities under 5, in transition metals' compounds, were typically 10% off (4 crystals), and static ones under 20 were 4% off (85, mostly measured at room temperature)."}, "notes": ["The indices and the reflectance, at normal incidence, hold well below the gap and above the vibrations, and the polarisability is by Clausius and Mossotti's relation. A single permittivity is a mean over directions, and the single index and the reflectance follow from the mean electronic permittivity. The principal indices are listed lowest first, and the birefringence is their spread.", "Tensors have x along a and y in the plane of a and b, and a Born tensor is that of the atom at its site's listed position, with a row for each direction of the field. An element's sites are numbered in the structure's order.", "The listed frequencies are harmonic, at Γ and transverse, with each degenerate set given once. Stability away from Γ wasn't calculated.", "The values leave out spin–orbit coupling.", "The remaining notes are on the crystal's structure and ground state.", "In a wide-gap oxide of Ti, V, Nb, Ta, Mo or W, the gap in r²SCAN is typically 0 to 15% below the measured edge of absorption, by our tests."], "caution": "The crystal's structure or ground state is in some doubt; see the notes after the results.", "values": {"static_permittivity": 18.2, "electronic_permittivity": 3.88, "ionic_permittivity": 14.3, "refractive_index": 1.97, "principal_refractive_indices": [1.967, 1.967, 1.973], "birefringence": 0.006, "reflectance_below_the_gap": 0.107, "electronic_polarisability_Å3_per_formula_unit": 20.0, "static_permittivity_tensor": [[16.4, 0, 0], [0, 16.4, 0], [0, 0, 21.9]], "electronic_permittivity_tensor": [[3.87, 0, 0], [0, 3.87, 0], [0, 0, 3.89]], "born_charges_e": [{"site": "Ca1", "mean": 2.44, "tensor": [[2.53, -0.19, 0], [0.19, 2.53, 0], [0, 0, 2.25]]}, {"site": "Ca2", "mean": 2.48, "tensor": [[2.19, 0.05, 0], [-0.05, 2.19, 0], [0, 0, 3.06]]}, {"site": "Ca3", "mean": 2.54, "tensor": [[2.73, 0.14, 0.1], [0.04, 2.7, 0.06], [0.18, -0.03, 2.21]]}, {"site": "Ta", "mean": 5.86, "tensor": [[6.43, 0.03, 0.01], [0.11, 4.97, -0.04], [-0.39, -0.29, 6.17]]}, {"site": "O1", "mean": -2.44, "tensor": [[-2.34, -0.17, -0.89], [-0.06, -2.34, -0.1], [-0.86, -0.01, -2.64]]}, {"site": "O2", "mean": -2.34, "tensor": [[-2.86, 0.05, 1.05], [-0.04, -1.65, 0.17], [0.98, 0, -2.51]]}, {"site": "O3", "mean": -2.25, "tensor": [[-3.16, 0.69, 0.72], [0.59, -1.74, -0.2], [0.6, -0.25, -1.85]]}, {"site": "O4", "mean": -2.6, "tensor": [[-2.29, 0.77, -0.72], [0.8, -2.81, 1.4], [-0.85, 1.41, -2.7]]}], "infrared_active_frequencies_cm-1": [77, 90, 112, 115, 145, 148, 153, 163, 175, 179, 190, 200, 210, 219, 233, 259, 267, 280, 308, 316, 326, 344, 370, 371, 405, 432, 436, 451, 454, 479, 528, 545, 611, 627, 658, 670, 802, 806], "permittivity_that_each_adds": [0.77, 0.77, 0.2, 0.02, 1.05, 0.01, 0.24, 0.51, 0.75, 0.23, 1.22, 0.64, 0.25, 1.85, 0.27, 0.54, 0.08, 0.67, 0.06, 0.41, 0.08, 0.27, 0.27, 0.1, 1.1, 0.0, 0.08, 0.06, 0.64, 0.01, 0.54, 0.06, 0.0, 0.25, 0.0, 0.23, 0.02, 0.03], "other_optical_frequencies_cm-1": [87, 95, 97, 100, 108, 113, 117, 127, 133, 134, 140, 141, 144, 154, 162, 164, 167, 178, 185, 185, 187, 197, 204, 208, 216, 218, 220, 230, 233, 243, 243, 260, 278, 278, 308, 311, 313, 314, 322, 323, 328, 341, 341, 345, 345, 358, 371, 386, 402, 406, 407, 413, 438, 443, 457, 459, 461, 462, 475, 493, 597, 600, 603, 607, 616, 626, 631, 642, 657, 672, 710, 711, 804, 823, 831, 840], "highest_polar_longitudinal_frequency_cm-1": 832}, "structure": {"origin_choice": 2, "cell": {"a": 11.668, "c": 10.036}, "sites": [["Ca", "4a", 0, 0.25, 0.125], ["Ca", "4b", 0, 0.25, 0.625], ["Ca", "16f", 0.128, 0.0488, 0.4001], ["Ta", "16f", 0.0806, 0.0565, 0.8742], ["O", "16f", 0.0397, 0.4019, 0.0099], ["O", "16f", 0.0393, 0.4375, 0.7452], ["O", "16f", 0.0546, 0.3869, 0.4437], ["O", "16f", 0.187, 0.4616, 0.2295]], "relaxed_in": "r²SCAN", "starting_structure": "a calculated one from the Materials Project"}, "ground_state": {"method": "r²SCAN", "program": "dft", "energy_above_hull_meV_per_atom": 25, "magnetic_order": "none"}, "notes_on_the_results": {"notes": ["Of the 14.3 that the ions add to the mean permittivity, 1.85 comes from the vibration at 219 cm⁻¹ (kinetic energy 56% O and 39% Ca) and 1.22 from that at 190 cm⁻¹ (65% Ca, 23% O and 12% Ta). The lowest vibration that adds 0.1 or more is at 77 cm⁻¹ (57% Ta, 24% O and 19% Ca), and adds 0.77. The polar vibrations' mean frequency, weighted by what each adds and taken over inverse squares, is 170 cm⁻¹.", "The lowest optical vibration's kinetic energy is 57% Ta, 24% O and 19% Ca, and the highest one's 98% O.", "The structure's symmetry forbids piezoelectricity.", "The remaining notes are on the crystal's structure and ground state.", "Learned potentials relaxed some other structures of this formula and put them higher, and DFT didn't calculate them, so one may still be lower."]}, "run_times": {"this_property": ["r²SCAN DFPT Γ-point phonons, permittivity and Born charges with their ground state (52 atoms, 3×3×3 k-mesh, further k-points of its own for the field's response): 2.5 min on 16 vCPUs (AMD EPYC)."]}}